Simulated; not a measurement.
{"material": "amorphous SiO₂/largely crystalline HfO₂ with an oxide layer of 50% Sn and 50% W, at 10.9×10¹⁴ cations/cm²", "family": "thinner and thicker dipole layers between amorphous silica and largely crystalline hafnia", "design": {"dopant": "W", "codopant": "Sn", "share": 50, "cations": 12}, "added_cations_1e14_per_cm2": {"Sn": 5.44, "W": 5.44}, "method": "Learned potentials made this structure. NEP89 quenched the two films, and PET-MAD relaxed them, and then, with every mass set to 25 u, melted the middle of the stack at 5000 K, held it at 3200 K for 4.5 ps, cooled it to 1400 K in 9 ps and then to 100 K, and relaxed it. r²SCAN at 500 eV (PAW, Γ point, dipole correction) then relaxed it for up to 12 steps, towards 0.12 eV/Å. Atoms tagged 0 stayed where the potentials put them, and those tagged 2 moved as one body. The undoped stacks' and crystalline oxides' values were calculated beforehand in the DFT code, with the same PAW files. A threshold shift is the vacuum step of a blank, which is the same stack with a layer of HfO₂, less this stack's. The blank's layer has as many cations as this one. What HSE06 adds to the blank is taken from a blank with eight. No cell was tested for whether bonds still join the silica to the hafnia.", "check_against_measurements": "At this dose the method failed its check. With La, Al and Y, mean shifts from the blank were 0.37 V off, where predicting no shift gives 0.29, though the three came out in the measured order. From the stack with no layer, which wasn't the check's zero, they were 0.20 V off. The measured values were interpolated or scaled from other doses, and the other elements and quantities are unchecked at this one. No measured shift was compared for Sn. No measured shift was compared for W.", "limits": "There is no silicon channel, gate metal or fixed charge, and the layer was put at the interface by hand. The potentials have no explicit long-range electrostatics. PET-MAD's energies favour large dipoles more than r²SCAN's do, so it probably exaggerates differences between layers. The slab's free faces can set its gap. The melt's height is fixed by an assumed volume for each oxide, which the added thickness mostly repeats.", "note": "This is one small glass. Its step scatters from glass to glass by 0.6 to 1.2 V, depending on the layer, so only the mean of many is a prediction. A state's shares are as the DFT code divides it among the atoms, and another division would give other shares.", "zero_of_the_shifts": "The blank only adds HfO₂ to HfO₂, which should shift nothing, yet its vacuum step lies 0.41 ± 0.05 V from that of the stack with no layer, for an unknown cause. So the zero of these shifts is unsure by about that much, and those from the blank were mostly more negative than the measured ones.", "threshold_shift_of_all_cells_V": {"mean": -0.424, "standard_error": 0.084, "cells": 115, "mean_from_the_stack_with_no_layer": -0.031}, "left_out_of_the_mean_because": "the gap was under 0.2 eV", "r2SCAN": {"vacuum_step_hafnia_less_silica_eV": -1.833, "slab_gap_eV": 0.04, "highest_filled_state_shares": {"O": 0.94, "Si": 0.05, "Hf": 0.0, "Sn": 0.0, "W": 0.0}, "lowest_empty_state_shares": {"O": 0.51, "Si": 0.01, "Hf": 0.01, "Sn": 0.39, "W": 0.08}, "threshold_shift_V": 0.177, "largest_force_left_eV_per_angstrom": 0.351, "dopants": {"Sn": {"effective_coordination_number": 4.92, "oxygen_bond_angstrom": 2.039, "share_of_its_oxygens_on_Si": 0.04, "share_of_its_oxygens_on_Hf": 0.4}, "W": {"effective_coordination_number": 4.01, "oxygen_bond_angstrom": 1.797, "share_of_its_oxygens_on_Si": 0.15, "share_of_its_oxygens_on_Hf": 0.31}}, "Si_O_Si_bridges": 45, "oxygens_on_one_Si": 6, "O_O_bonds": 0}, "structure_from_the_learned_potentials": {"cell_angstrom": [10.5, 10.5, 32.0], "elements": "O Si O O Si O O O O O O O Si Si O O Si Si O O Si O O O O O O Si Si O Si Si O Si Si Si O Si O O O Si Si O O O O O Si Si O O Si Si O O O O O O Si O O O O Si O O O O Si O O O O Hf O O Hf O O O O O O O Hf O O O O O O Hf O O O O Hf O O O Hf Hf O O Hf Hf O O O O O O O O Hf O Hf O Hf Hf O Hf O Hf O Hf O Hf Hf O Hf O O Hf O Hf Hf O O Hf O Hf Sn O O W O O O O W O O O O O W O O O O O Sn O O O O O O O W O O W O Sn O Sn W O Sn O Sn O", "tags": "111010100010011100000100100111111011000101011111000100100001010010110010122222112211112221212122112212111122211111121222122221212111212122211211111111111111111111111111111111111111111111", "positions_angstrom": [[2.711, 6.659, 12.732], [2.246, 8.072, 12.111], [0.768, 2.573, 11.73], [10.174, 3.996, 5.358], [5.942, 1.629, 11.958], [6.128, 1.006, 5.836], [5.703, 1.581, 10.355], [4.032, 7.667, 8.459], [0.287, 7.834, 7.674], [8.171, 8.088, 8.024], [5.154, 0.352, 12.575], [9.475, 1.37, 5.749], [5.433, 10.312, 6.73], [3.893, 4.141, 9.639], [9.959, 8.455, 9.98], [9.656, 10.429, 11.588], [9.619, 8.668, 8.424], [2.504, 10.096, 6.992], [2.319, 4.42, 5.736], [2.261, 8.677, 6.19], [0.765, 8.012, 6.13], [7.017, 7.084, 10.134], [1.303, 0.606, 6.619], [10.314, 9.224, 5.519], [8.594, 7.986, 12.13], [5.412, 8.695, 6.413], [7.575, 3.194, 5.66], [2.447, 5.221, 12.088], [4.717, 9.405, 12.014], [5.393, 4.406, 9.99], [7.186, 8.167, 11.312], [8.245, 0.476, 11.03], [10.05, 4.156, 10.026], [4.936, 7.294, 7.155], [4.566, 3.752, 13.806], [10.387, 3.946, 11.586], [6.409, 2.52, 7.962], [6.594, 1.3, 9.024], [6.242, 6.45, 7.602], [3.3, 2.598, 10.026], [8.523, 5.543, 8.582], [9.904, 8.802, 11.562], [10.264, 0.127, 6.403], [8.13, 1.25, 9.604], [2.863, 5.057, 10.54], [3.358, 9.034, 12.794], [9.504, 1.575, 14.588], [7.323, 9.667, 10.702], [9.132, 2.937, 6.066], [0.816, 5.0, 5.99], [6.099, 10.469, 8.213], [2.367, 7.942, 10.492], [6.217, 2.586, 6.337], [9.75, 4.507, 8.456], [9.277, 2.378, 20.958], [9.269, 3.171, 7.671], [0.504, 5.069, 7.588], [4.152, 6.164, 6.279], [0.719, 6.55, 5.426], [5.885, 8.26, 12.291], [3.755, 4.588, 6.509], [6.883, 7.467, 22.27], [2.544, 9.824, 8.584], [3.454, 4.271, 8.073], [0.695, 8.412, 12.425], [7.463, 6.754, 8.595], [5.52, 2.924, 12.799], [7.542, 1.384, 12.176], [3.888, 0.28, 6.589], [4.923, 3.544, 6.011], [3.344, 8.72, 9.48], [9.679, 10.195, 7.866], [8.731, 0.447, 18.351], [2.766, 2.452, 24.622], [0.04, 2.443, 24.817], [4.17, 7.693, 25.112], [2.798, 0.695, 26.573], [8.049, 0.695, 26.573], [2.479, 2.403, 22.432], [9.582, 2.795, 16.756], [0.034, 5.94, 24.821], [8.044, 4.194, 26.588], [1.335, 0.615, 22.373], [9.338, 4.176, 22.846], [3.82, 9.47, 20.94], [6.27, 9.837, 21.77], [9.416, 4.19, 25.112], [2.794, 4.192, 26.582], [0.359, 0.688, 26.632], [3.766, 2.453, 20.803], [2.757, 5.938, 24.625], [7.396, 5.086, 20.765], [8.007, 5.938, 24.626], [8.199, 5.95, 22.478], [8.016, 2.454, 24.626], [0.04, 9.438, 24.813], [3.894, 7.824, 23.002], [9.504, 4.398, 19.098], [1.507, 2.443, 26.204], [8.046, 7.691, 26.577], [4.463, 5.997, 21.381], [5.605, 7.698, 26.642], [5.19, 7.946, 21.368], [0.073, 4.1, 21.024], [10.034, 9.554, 16.281], [1.386, 4.181, 22.742], [4.17, 4.194, 25.112], [6.758, 2.446, 26.209], [5.286, 9.443, 24.82], [6.812, 4.324, 23.031], [8.782, 0.722, 23.053], [9.224, 7.7, 23.076], [1.514, 7.469, 22.073], [3.949, 4.033, 22.95], [5.32, 4.103, 19.558], [0.355, 7.691, 26.637], [7.378, 4.352, 18.928], [5.61, 0.694, 26.634], [9.422, 7.689, 25.109], [5.602, 4.194, 26.641], [8.091, 9.326, 22.495], [4.175, 0.696, 25.108], [2.794, 7.691, 26.579], [6.754, 5.943, 26.212], [5.291, 2.447, 24.819], [8.031, 2.548, 22.534], [5.283, 5.946, 24.826], [2.404, 9.334, 22.361], [2.764, 9.442, 24.624], [2.65, 5.799, 22.383], [3.216, 3.916, 19.166], [7.162, 9.158, 17.285], [1.506, 9.438, 26.204], [0.278, 4.209, 15.092], [8.016, 9.441, 24.625], [4.964, 0.739, 21.062], [0.352, 4.19, 26.638], [9.426, 0.69, 25.107], [6.756, 9.443, 26.206], [3.911, 0.772, 22.907], [3.804, 5.662, 18.148], [1.502, 5.938, 26.208], [6.558, 0.966, 16.273], [0.107, 0.719, 20.558], [5.476, 4.193, 21.564], [2.092, 0.123, 11.112], [7.802, 7.459, 15.325], [6.989, 0.706, 17.959], [1.6, 1.336, 16.039], [2.111, 4.944, 20.518], [3.566, 8.414, 17.962], [7.11, 2.48, 18.383], [0.178, 7.752, 20.251], [4.045, 2.734, 15.0], [5.302, 5.025, 14.444], [7.81, 4.099, 15.152], [6.324, 2.208, 21.55], [9.382, 8.024, 18.999], [3.351, 1.588, 16.27], [3.767, 2.209, 17.882], [3.214, 4.142, 13.017], [5.697, 7.526, 19.428], [0.83, 5.118, 12.132], [1.762, 3.93, 17.822], [10.306, 0.883, 16.992], [9.913, 6.197, 21.111], [9.228, 3.77, 12.718], [9.282, 9.638, 21.0], [4.062, 0.033, 16.086], [1.271, 7.004, 19.198], [0.776, 1.57, 9.077], [6.789, 5.582, 17.525], [4.718, 7.169, 17.927], [4.493, 9.398, 10.404], [1.182, 9.336, 20.556], [1.77, 1.68, 10.451], [0.732, 0.856, 18.726], [8.951, 8.065, 16.991], [5.68, 0.304, 19.164], [6.733, 5.795, 15.552], [9.343, 3.309, 14.567], [5.294, 7.28, 16.151], [6.264, 9.21, 15.338], [9.763, 6.248, 16.754], [0.013, 4.54, 17.317], [1.256, 2.511, 20.731]]}, "structure_after_r2SCAN": {"cell_angstrom": [10.5, 10.5, 32.0], "elements": "O Si O O Si O O O O O O O Si Si O O Si Si O O Si O O O O O O Si Si O Si Si O Si Si Si O Si O O O Si Si O O O O O Si Si O O Si Si O O O O O O Si O O O O Si O O O O Si O O O O Hf O O Hf O O O O O O O Hf O O O O O O Hf O O O O Hf O O O Hf Hf O O Hf Hf O O O O O O O O Hf O Hf O Hf Hf O Hf O Hf O Hf O Hf Hf O Hf O O Hf O Hf Hf O O Hf O Hf Sn O O W O O O O W O O O O O W O O O O O Sn O O O O O O O W O O W O Sn O Sn W O Sn O Sn O", "tags": "111010100010011100000100100111111011000101011111000100100001010010110010122222112211112221212122112212111122211111121222122221212111212122211211111111111111111111111111111111111111111111", "positions_angstrom": [[2.605, 6.586, 12.695], [2.21, 8.034, 12.101], [0.679, 2.557, 11.764], [10.174, 3.996, 5.358], [5.858, 1.579, 11.931], [6.128, 1.006, 5.836], [5.65, 1.538, 10.337], [4.032, 7.667, 8.459], [0.287, 7.834, 7.674], [8.171, 8.088, 8.024], [5.117, 0.282, 12.608], [9.475, 1.37, 5.749], [5.433, 10.312, 6.73], [3.777, 4.169, 9.66], [9.95, 8.481, 9.992], [9.599, 10.423, 11.646], [9.619, 8.668, 8.424], [2.504, 10.096, 6.992], [2.319, 4.42, 5.736], [2.261, 8.677, 6.19], [0.765, 8.012, 6.13], [7.006, 7.079, 10.142], [1.303, 0.606, 6.619], [10.314, 9.224, 5.519], [8.588, 7.962, 12.144], [5.412, 8.695, 6.413], [7.575, 3.194, 5.66], [2.237, 5.193, 11.998], [4.694, 9.35, 11.983], [5.212, 4.484, 10.176], [7.182, 8.142, 11.33], [8.195, 0.464, 11.069], [10.062, 4.105, 9.981], [4.936, 7.294, 7.155], [4.256, 3.602, 13.639], [10.286, 3.902, 11.535], [6.409, 2.52, 7.962], [6.594, 1.3, 9.024], [6.242, 6.45, 7.602], [3.225, 2.609, 10.048], [8.523, 5.543, 8.582], [9.881, 8.805, 11.573], [10.264, 0.127, 6.403], [8.108, 1.245, 9.651], [2.608, 5.048, 10.448], [3.369, 8.939, 12.808], [9.236, 1.46, 14.435], [7.276, 9.654, 10.751], [9.132, 2.937, 6.066], [0.816, 5.0, 5.99], [6.099, 10.469, 8.213], [2.347, 7.946, 10.49], [6.217, 2.586, 6.337], [9.75, 4.507, 8.456], [8.672, 2.261, 20.515], [9.269, 3.171, 7.671], [0.504, 5.069, 7.588], [4.152, 6.164, 6.279], [0.719, 6.55, 5.426], [5.873, 8.234, 12.336], [3.755, 4.588, 6.509], [6.281, 7.364, 21.742], [2.544, 9.824, 8.584], [3.454, 4.271, 8.073], [0.68, 8.425, 12.438], [7.463, 6.754, 8.595], [5.357, 2.868, 12.738], [7.452, 1.37, 12.204], [3.888, 0.28, 6.589], [4.923, 3.544, 6.011], [3.326, 8.705, 9.46], [9.679, 10.195, 7.866], [8.175, 0.495, 18.094], [2.111, 2.341, 24.176], [-0.614, 2.333, 24.37], [3.516, 7.582, 24.666], [2.144, 0.584, 26.127], [7.395, 0.585, 26.127], [1.831, 2.286, 21.994], [9.041, 2.759, 16.427], [-0.621, 5.829, 24.375], [7.389, 4.084, 26.141], [0.7, 0.515, 21.856], [8.692, 4.049, 22.398], [3.185, 9.379, 20.474], [5.637, 9.716, 21.33], [8.762, 4.08, 24.666], [2.14, 4.081, 26.136], [-0.295, 0.578, 26.185], [3.119, 2.274, 20.356], [2.103, 5.827, 24.179], [6.732, 4.993, 20.317], [7.353, 5.827, 24.18], [7.558, 5.844, 22.05], [7.362, 2.343, 24.18], [-0.614, 9.328, 24.367], [3.237, 7.735, 22.532], [8.794, 4.334, 18.693], [0.853, 2.332, 25.758], [7.392, 7.58, 26.131], [3.882, 5.888, 20.994], [4.951, 7.587, 26.196], [4.546, 7.843, 20.945], [-0.585, 3.978, 20.627], [9.42, 9.486, 15.924], [0.747, 4.065, 22.281], [3.516, 4.084, 24.665], [6.104, 2.335, 25.763], [4.632, 9.332, 24.374], [6.184, 4.215, 22.594], [8.148, 0.61, 22.608], [8.597, 7.596, 22.614], [0.883, 7.345, 21.587], [3.306, 3.901, 22.484], [4.676, 3.919, 19.125], [-0.299, 7.581, 26.191], [6.678, 4.28, 18.494], [4.955, 0.584, 26.188], [8.767, 7.578, 24.663], [4.948, 4.084, 26.194], [7.481, 9.221, 22.049], [3.521, 0.585, 24.662], [2.14, 7.58, 26.133], [6.099, 5.833, 25.766], [4.637, 2.336, 24.373], [7.404, 2.42, 22.104], [4.629, 5.835, 24.38], [1.773, 9.238, 21.908], [2.11, 9.331, 24.178], [2.05, 5.685, 21.965], [2.52, 3.674, 18.809], [6.614, 9.023, 17.145], [0.852, 9.328, 25.758], [-0.205, 4.218, 14.833], [7.362, 9.331, 24.178], [4.341, 0.612, 20.674], [-0.302, 4.079, 26.192], [8.772, 0.58, 24.66], [6.102, 9.332, 25.76], [3.266, 0.645, 22.457], [3.129, 5.37, 17.621], [0.848, 5.828, 25.762], [6.238, 0.539, 15.684], [-0.493, 0.612, 20.037], [4.858, 4.085, 21.138], [2.122, 0.132, 11.203], [7.105, 7.627, 14.954], [6.509, 0.674, 17.541], [1.248, 1.01, 15.541], [1.572, 4.851, 20.099], [2.541, 8.084, 17.414], [6.421, 2.469, 17.585], [-0.414, 7.602, 19.882], [3.704, 2.432, 14.705], [4.822, 4.875, 14.422], [7.414, 4.104, 14.802], [5.699, 2.094, 21.11], [8.716, 7.897, 18.684], [2.972, 1.213, 15.834], [3.192, 1.892, 17.422], [2.933, 3.993, 12.84], [4.75, 7.469, 18.921], [0.62, 5.122, 12.148], [1.051, 3.718, 17.492], [9.826, 0.85, 16.46], [9.294, 6.043, 20.716], [8.985, 3.665, 12.492], [8.699, 9.57, 20.575], [3.789, -0.386, 15.674], [0.536, 6.776, 18.734], [0.729, 1.465, 9.144], [6.142, 5.617, 17.177], [3.833, 6.985, 17.449], [4.485, 9.363, 10.395], [0.58, 9.195, 20.061], [1.726, 1.661, 10.504], [0.206, 0.708, 18.198], [8.404, 8.038, 16.725], [5.234, 0.302, 18.736], [6.342, 5.773, 15.234], [8.94, 3.222, 14.314], [4.639, 7.31, 15.75], [5.618, 9.088, 15.399], [8.921, 6.15, 16.311], [-0.62, 4.542, 17.014], [0.653, 2.442, 20.206]]}, "run_times": ["melt and quench of 2 cells with the learned potential PET-MAD, 64 runs (186 atoms): 2,515 to 9,291 s each on 4 vCPUs (AMD EPYC, Intel Xeon).", "r²SCAN relaxation, 127 runs (186 atoms): 167 to 864 s each on 16 vCPUs (AMD EPYC, Intel Xeon).", "HSE06 single point, 4 runs (186 atoms): 613 to 890 s each on 16 vCPUs (AMD EPYC)."]}